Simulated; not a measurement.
{"formula": "Sr2ZrSnO6", "space_group": "Fm-3m", "property": "electric field gradients and quadrupole couplings", "method": {"name": "r²SCAN", "program": "dft", "known_error": "In our tests on 74 crystals, 83 quadrupole couplings of various elements lay typically 10% from the measured ones, and within 25% four times in five, though small ones can be far off."}, "notes": ["The gradients are for atoms at rest. Vzz is the tensor's principal value of largest size. A coupling is the size of eQVzz/h, for the isotope's tabulated quadrupole moment Q (Stone, IAEA, INDC(NDS)-0833, 2021).", "Spin–orbit coupling is left out, which can move the gradients at and beside Sn. In our tests it moved some heavy elements' by next to nothing, and Bi's in Bi₂Se₃ by over half.", "The remaining notes are on the crystal's structure and ground state.", "The gap in r²SCAN is typically 20 to 30% too narrow, by our tests."], "values": {"sites": {"Sr": {"Vzz_1e21_V_per_m2": 0.0}, "Zr": {"Vzz_1e21_V_per_m2": 0.0}, "Sn": {"Vzz_1e21_V_per_m2": 0.0}, "O": {"Vzz_1e21_V_per_m2": 3.37, "asymmetry": 0.0, "Vzz_axis": "along ⟨100⟩ (along its bonds to Sn and Zr)", "isotope": "17O", "quadrupole_coupling_size_MHz": 2.09, "highest_NQR_line_MHz": 0.626}}}, "structure": {"cell": {"a": 8.204}, "sites": [["Sr", "8c", 0.25, 0.25, 0.25], ["Zr", "4a", 0, 0, 0], ["Sn", "4b", 0.5, 0.5, 0.5], ["O", "24e", 0.2518, 0, 0]], "relaxed_in": "r²SCAN", "starting_structure": "a calculated one from the Materials Project"}, "ground_state": {"method": "r²SCAN", "program": "dft", "energy_above_hull_meV_per_atom": 33, "magnetic_order": "none"}, "notes_on_the_results": {"notes": ["Among the atoms of O, Vzz lies along 3 different directions.", "By Löwdin's projections, O's p orbital along the axis of Vzz holds 1.60 electrons, and the two across it 1.73 each on average. These counts move charge from anions to cations, so they compare only between sites with like neighbours, and to about 0.03 electron. In our tests an imbalance of under 0.2 electron followed the gradient poorly.", "The remaining notes are on the crystal's structure and ground state.", "The crystal lies 33 meV per atom above another structure of this formula, one from Alexandria in space group P2_1/c."]}, "run_times": {"this_property": ["r²SCAN single point with electric field gradients (10 atoms, 7×7×7 k-mesh): 5 s on 4 vCPUs (AMD EPYC).", "r²SCAN single point (10 atoms, 7×7×7 k-mesh): 6 s on 4 vCPUs (AMD EPYC).", "Together these used 44 vCPU-seconds."]}}